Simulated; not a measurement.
{"formula": "Cu2CoFe3(PO4)6", "space_group": "R3", "property": "band gap", "method": {"name": "HSE06, without phonons or spin–orbit coupling", "program": "dft", "known_error": "In our tests on 44 magnetic insulators of 3d metals, HSE06 missed the measured gap, mostly an edge of absorption, by 0.7 eV on average, and was usually too wide."}, "notes": ["The least direct gap is taken within one spin.", "HSE06 can hold up moments and open a false gap in a compound that is really a metal, as many with one d electron or a mixed valence are.", "Coordinates of k are in the reciprocal axes of the conventional cell.", "The remaining notes are on the crystal's structure and ground state.", "r²SCAN binds monovalent Cu in oxides too weakly against divalent Cu and the metal, by about 0.1 eV for each Cu atom in our test against measurement. So it makes Cu₂O unstable against CuO and Cu, though the real one is stable.", "r²SCAN+U can choose the wrong magnetic order, or give one to a crystal that really has none."], "structure": {"cell": {"a": 8.53, "c": 20.216}, "sites": [["Cu", "3a", 0, 0, 0.0005], ["Cu", "3a", 0, 0, 0.4992], ["Co", "3a", 0, 0, 0.1441], ["Fe", "3a", 0, 0, 0.3543], ["Fe", "3a", 0, 0, 0.6443], ["Fe", "3a", 0, 0, 0.855], ["P", "9b", 0.0003, 0.7036, 0.2488], ["P", "9b", 0.0002, 0.2978, 0.7498], ["O", "9b", 0.0099, 0.2036, 0.8117], ["O", "9b", 0.0135, 0.8092, 0.3106], ["O", "9b", -0.0094, 0.1939, 0.6879], ["O", "9b", -0.0111, 0.7957, 0.1864], ["O", "9b", 0.0127, 0.1775, 0.426], ["O", "9b", 0.0142, 0.8352, 0.9262], ["O", "9b", 0.1689, 0.6805, 0.2389], ["O", "9b", 0.1687, 0.4895, 0.7404]], "relaxed_in": "r²SCAN+U (U = 2.3 eV on Co and 2.5 eV on Fe)", "starting_structure": "a calculated one from the Materials Project"}, "values": {"band_gap_eV": 1.06, "gap_type": "between opposite spins", "valence_top_at": "zone-boundary point k = (0.5, 0, 0.5)", "conduction_bottom_at": "zone-boundary point k = (0.5, 0, 0.5)", "least_direct_gap_eV": 1.1, "least_direct_gap_at": "zone-boundary point k = (0.5, 0, 0.5)", "sizes_of_the_largest_moments_within_atomic_spheres_μB": {"Fe": 4.0, "Co": 3.11, "Cu": 1.04}}, "ground_state": {"method": "r²SCAN+U", "program": "dft", "energy_above_hull_meV_per_atom": 83, "band_gap_eV": 0.34, "magnetic_order": "ferrimagnetic", "kind_of_order_is_decided_in_this_method": false}, "notes_on_the_results": {"notes": ["The valence top is in the majority spin, and the conduction bottom in the other."]}, "run_times": {"this_property": ["HSE06 single point with band energies (36 atoms, 16 k-points, bands at 4 k-points, spin-polarised): 2.5 min on 16 vCPUs (AMD EPYC)."]}}